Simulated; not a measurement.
{"formula": "Fe2Ni6Ga", "space_group": "C2/m", "property": "electric field gradients and quadrupole couplings", "method": {"name": "r²SCAN", "program": "our DFT code", "known_error": "In our tests on 74 crystals, none a known magnet or with a U, 83 quadrupole couplings lay typically 10% from the measured ones, but small ones can be far off, and in four salts with nearly degenerate d orbitals Fe's Mössbauer splittings were mostly 1.6 to 3 times too large."}, "notes": ["The gradients are for atoms at rest. Vzz is the tensor's principal value of largest size. A coupling is the size of eQVzz/h, for the isotope's tabulated quadrupole moment Q (Stone, IAEA, INDC(NDS)-0833, 2021). A site's number counts its element's sites in the structure's order.", "The gradients are those of the magnetic state, whose order, uneven filling of the orbitals or slight distortion can give a site a gradient or an asymmetry that the structure's symmetry forbids. Where it makes a site's atoms differ, the largest is given. An NQR line leaves out the hyperfine field of that order, which would split it.", "The remaining notes are on the crystal's structure and ground state.", "r²SCAN puts the magnetic metals Cr, Fe and Co too low in energy beside many of their compounds, so one that has been made can seem unstable, most of all where that element is among its competing phases.", "r²SCAN can give a metal moments that are too large, or that the real one lacks, and can choose the wrong order."], "caution": "Some of these results are doubtful; see the notes after them.", "values": {"sites": {"Fe": {"Vzz_1e21_V_per_m2": -0.86, "asymmetry": 0.35}, "Ni1": {"Vzz_1e21_V_per_m2": 1.77, "asymmetry": 0.72, "isotope": "61Ni", "quadrupole_coupling_size_MHz": 6.93, "highest_NQR_line_MHz": 3.75}, "Ni2": {"Vzz_1e21_V_per_m2": -2.29, "asymmetry": 0.12, "isotope": "61Ni", "quadrupole_coupling_size_MHz": 8.98, "highest_NQR_line_MHz": 4.5}, "Ni3": {"Vzz_1e21_V_per_m2": -1.34, "asymmetry": 0.6, "isotope": "61Ni", "quadrupole_coupling_size_MHz": 5.24, "highest_NQR_line_MHz": 2.77}, "Ga": {"Vzz_1e21_V_per_m2": 0.89, "asymmetry": 0.59, "Vzz_axis": "at 76° to its shortest bond (to Ni)", "isotope": "69Ga", "quadrupole_coupling_size_MHz": 3.68, "highest_NQR_line_MHz": 1.94}}}, "structure": {"cell": {"a": 7.771, "b": 3.593, "c": 7.463, "beta": 106.08}, "sites": [["Fe", "4i", 0.3197, 0, 0.7645], ["Ni", "4i", 0.0048, 0, 0.3344], ["Ni", "4i", 0.3359, 0, 0.447], ["Ni", "4i", 0.3387, 0, 0.1115], ["Ga", "2a", 0, 0, 0]], "relaxed_in": "r²SCAN", "starting_structure": "a calculated one from the Alexandria database"}, "ground_state": {"method": "r²SCAN", "program": "our DFT code", "energy_above_hull_meV_per_atom": 45, "magnetic_order": "ferromagnetic"}, "notes_on_the_results": {"notes": ["By Löwdin's projections, Ga's p orbital along the axis of Vzz holds 0.99 electrons, and the two across it 0.98 each on average. These counts move charge from anions to cations, so they compare only between sites with like neighbours, and to about 0.03 electron. In our tests an imbalance of under 0.2 electron followed the gradient poorly.", "The gradient at Ni1, Ni2 and Ni3 is less sure than the known error says. In our repeats of gradients over 0.3 × 10²¹ V/m² that passed our other checks, our DFT code's and VASP's sizes differed by over a quarter at 17 of 48 sites of Ni and 12 of 44 of Ir, against 4% of all others.", "At Fe, Ni1, Ni2 and Ni3, a coarser mesh of k-points may change the gradient by up to a quarter, or by 0.04 × 10²¹ V/m² where it is small."]}, "run_times": {"this_property": ["Our DFT code, r²SCAN single point with electric field gradients, 2 runs (9 atoms, spin-polarised): 2.4 min (1,944 k-points) and 5.8 min (4,608 k-points) on 16 vCPUs (AMD EPYC).", "Our DFT code, r²SCAN single point (9 atoms, 960 k-points, spin-polarised): 87 s on 16 vCPUs (AMD EPYC).", "Together these used 2.6 vCPU-hours."]}}